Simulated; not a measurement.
{"formula": "Ca2RhIr3Si4", "space_group": "P-4m2", "property": "Mössbauer parameters", "of": {"nucleus": "193Ir"}, "method": {"name": "r²SCAN", "program": "dft", "known_error": "These runs use's own PAW data, which differ from the ground state's."}, "notes": ["Spin–orbit coupling is left out, which can move the gradients at and beside Ir. In our tests it moved some heavy elements' by next to nothing, and Bi's in Bi₂Se₃ by over half."], "structure": {"cell": {"a": 4.113, "c": 9.871}, "sites": [["Ca", "2g", 0, 0.5, 0.2512], ["Rh", "1a", 0, 0, 0], ["Ir", "1b", 0.5, 0.5, 0], ["Ir", "2g", 0, 0.5, 0.6288], ["Si", "1c", 0.5, 0.5, 0.5], ["Si", "1d", 0, 0, 0.5], ["Si", "2g", 0, 0.5, 0.8745]], "relaxed_in": "r²SCAN", "starting_structure": "a calculated one from the Alexandria database"}, "values": {"sites": {"Ir1": {"isomer_shift_mm_per_s": 0.28, "quadrupole_splitting_mm_per_s": 3.04, "Vzz_1e21_V_per_m2": 19.7, "asymmetry": 0, "Vzz_axis": "along c"}, "Ir2": {"isomer_shift_mm_per_s": 1.5, "quadrupole_splitting_mm_per_s": -1.82, "Vzz_1e21_V_per_m2": -11.8, "asymmetry": 0.06, "Vzz_axis": "along c (towards a neighbouring Si)"}}, "mean_isomer_shift_mm_per_s": 1.1}, "ground_state": {"method": "r²SCAN", "program": "dft", "energy_above_hull_meV_per_atom": 51, "magnetic_order": "none"}, "notes_on_the_results": {"notes": ["The parameters are for atoms at rest. Velocities are for the γ ray of 73 keV. The splitting has the sign of eQVzz, for the ground level's tabulated quadrupole moment Q of +751 mb (Stone, IAEA, INDC(NDS)-0833, 2021). A site's number counts its element's sites in the structure's order.", "By Löwdin's projections in the DFT code, Ir1's d orbitals hold 8.14 electrons, and dxy + dx²−y² − (dxz + dyz)/2 − dz² is −0.22, with z along the axis of Vzz; Ir2's d orbitals hold 8.19 electrons, and dxy + dx²−y² − (dxz + dyz)/2 − dz² is +0.03, with z along the axis of Vzz. These counts move charge from anions to cations, so they compare only between sites with like neighbours, and to about 0.03 electron. A positive imbalance makes Vzz more positive, but uneven p orbitals, which aren't counted, often outweigh it.", "The isomer shift is against Ir metal, from the density at the nucleus by a straight line that is fitted to the measured shifts of 7 sites. So few sites make the known error itself unsure, and five of them are complex ions, which we calculated in salts of our own choice."]}, "run_times": {"this_property": ["r²SCAN single point with electric field gradients (10 atoms, 2,352 k-points): 2.8 min on 4 vCPUs (Intel Xeon).", "r²SCAN single point with electric field gradients on a coarser k-mesh as a check (10 atoms, 1,152 k-points): 88 s on 4 vCPUs (Intel Xeon).", "r²SCAN single point (10 atoms, 576 k-points): 33 s on 4 vCPUs (AMD EPYC).", "Together these used 19 vCPU-minutes."]}}